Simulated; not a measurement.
{"formula": "YBiWO6", "space_group": "P-31c", "property": "elastic stiffness", "method": {"name": "r²SCAN, from the stresses under strains of about 1% with the atoms relaxed, at 0 K", "program": "dft", "known_error": "In our tests of r²SCAN on semiconductors and insulators without moments, the bulk modulus was typically 6% from the measured one (167 crystals), and the shear modulus 4%, mostly too high (57)."}, "notes": ["The constants are the independent ones, in Voigt's notation, with x along a and y in the plane of a and b.", "The first three moduli are a polycrystal's, as Hill's means of Reuss's and Voigt's bounds, and they give the sound speeds and the Debye temperature. The hydrostatic bulk modulus is a single crystal's, in the limit of zero pressure. The minimum conductivity is Cahill's estimate of what vibrations alone would carry in the same solid fully disordered, at high temperature, and isn't the crystal's.", "An elastically stable crystal can still have unstable vibrations.", "The values leave out spin–orbit coupling.", "The remaining notes are on the crystal's structure and ground state.", "The gap in r²SCAN is typically 20 to 30% too narrow, by our tests.", "With spin–orbit coupling a gap in r²SCAN is usually too narrow, so it needn't be nearer the real one than the gap without."], "values": {"bulk_modulus_GPa": 133, "shear_modulus_GPa": 62.4, "young_modulus_GPa": 162, "poisson_ratio": 0.3, "elastically_stable": true, "elastic_constants_GPa": {"C11": 271, "C12": 135, "C13": 91.8, "C33": 130, "C44": 70.3, "C15": 12.8}, "density_g_per_cm3": 7.57, "hydrostatic_bulk_modulus_GPa": 120, "bulk_modulus_bounds_GPa": [120, 145], "shear_modulus_bounds_GPa": [59.4, 65.4], "universal_anisotropy_index": 0.72, "bulk_over_shear_modulus": 2.13, "young_moduli_along_x_y_z_GPa": [178, 178, 88.0], "linear_compressibilities_along_x_y_z_per_TPa": [1.06, 1.06, 6.22], "longitudinal_sound_speed_km_per_s": 5.34, "transverse_sound_speed_km_per_s": 2.87, "mean_sound_speed_km_per_s": 3.2, "debye_temperature_K": 395, "minimum_lattice_thermal_conductivity_W_per_m_K": 1.1}, "structure": {"cell": {"a": 5.549, "c": 9.505}, "sites": [["Y", "2c", "1/3", "2/3", 0.25], ["Bi", "2b", 0, 0, 0], ["W", "2d", "2/3", "1/3", 0.25], ["O", "12i", 0.0432, 0.3802, 0.6372]], "relaxed_in": "r²SCAN", "starting_structure": "a calculated one from the Alexandria database"}, "ground_state": {"method": "r²SCAN", "program": "dft", "energy_above_hull_meV_per_atom": 118, "magnetic_order": "none"}, "run_times": {"this_property": ["r²SCAN relaxation in a fixed cell for the elastic constants, 5 runs (18 atoms, 75 k-points): from 8 s (2 steps) to 15 s (6 steps) on 16 vCPUs (AMD EPYC), summing to 62 s."]}}